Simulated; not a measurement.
{"formula": "PbMgCd2F8", "space_group": "P2/m", "property": "band gap", "method": {"name": "HSE06, without phonons or spin–orbit coupling, but for the values that name the coupling", "program": "dft", "known_error": "In our tests on ten halides of Tl or Pb, HSE06 without spin–orbit coupling missed the measured gap by 0.3 eV on average, either way."}, "notes": ["The change that spin–orbit coupling makes to the gap is from HSE06 made self-consistent with it.", "In our tests on five halides of Tl or Pb, HSE06's gap with the coupling was 0.4 to 1.0 eV narrower than the measured one.", "Coordinates of k are in the reciprocal axes of the conventional cell."], "structure": {"cell": {"a": 5.025, "b": 7.029, "c": 5.072, "beta": 90.89}, "sites": [["Pb", "1a", 0, 0, 0], ["Mg", "1b", 0, 0.5, 0], ["Cd", "2l", 0.5, 0.2674, 0.5], ["F", "2m", 0.3712, 0, 0.7141], ["F", "2n", 0.3021, 0.5, 0.7344], ["F", "4o", 0.1695, 0.2911, 0.2104]], "relaxed_in": "r²SCAN", "starting_structure": "a calculated one from the Alexandria database"}, "values": {"band_gap_eV": 4.91, "gap_type": "indirect", "valence_top_at": "zone-boundary point k = (0.5, 0.5, 0)", "conduction_bottom_at": "zone-boundary point k = (0, 0, 0.5)", "least_direct_gap_eV": 5.33, "least_direct_gap_at": "zone-boundary point k = (0, 0, 0.5)", "band_gap_with_spin_orbit_eV": 4.72, "least_direct_gap_with_spin_orbit_eV": 5.14}, "ground_state": {"method": "r²SCAN", "program": "dft", "energy_above_hull_meV_per_atom": 69, "band_gap_eV": 3.94, "band_gap_with_spin_orbit_eV": 3.77, "magnetic_order": "none"}, "run_times": {"this_property": ["HSE06 single point with band energies, 2 runs (12 atoms): 16 s (36 k-points, bands at 7 k-points) and 16 s (24 k-points, bands at 2 k-points) on 16 vCPUs (Intel Xeon).", "HSE06+SOC single point with band energies (12 atoms, 24 k-points, bands at 2 k-points): 33 s on 16 vCPUs (AMD EPYC).", "Together these used 17 vCPU-minutes."]}}